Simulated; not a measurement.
{"formula": "TlAgCu2F8", "space_group": "I422", "property": "orbital make-up of the electronic states", "method": {"name": "r²SCAN+U (U = 3 eV on Cu), with Löwdin's projections of the states", "program": "our DFT code", "known_error": "In our tests on eleven compounds of Cr to Ni, VASP's U, which acts on other orbitals than our DFT code's, gave the d states 1 to 9 points more of the valence edge, in one made the lowest empty state another band's, and moved the d states' centre up by up to 0.4 eV and the anion's p down by up to 0.6 in the five where those were compared, while another choice of orbitals often changes a share by 10 to 60% of itself."}, "notes": ["Our DFT code projects the states on free atoms' orbitals, made orthogonal by Löwdin's method, and our own script averages over energy, so counts and shares are approximate.", "A shell's centre is the mean energy of the middle 80% of its filled states, over all its element's atoms, and its marks are the means around their 10% and 90% points. Its count includes its share of the bonds, so a formally empty shell has one too.", "What a shell has below the lowest energy that is counted, as in the 2s bands of N, O and F, is left out, so its count can be short.", "Energies are from the valence-band top, and states are counted down to −12 eV, or −17 for Tl 6s. A shell may have gaps between its marks, so its centre is a mean and needn't be a level. Weight in a distant band can pull a mark far out, and the centre too.", "The U lowers the filled states of the shell that it acts on and raises the empty ones, so these figures depend on its size.", "The shares of the highest filled and the lowest empty state are means over any states that are degenerate with them. Those within 0.3 eV can differ, since a flatter band nearby can outweigh that state.", "The rest of the states lies in shells that aren't named, such as most elements' outer s, or in no orbital, as between the atoms. At the lowest empty state it is so large that the named shells are a poor description. Most metals' empty p shells aren't projected on, so their neighbours' counts and shares take in part of that weight.", "These states are calculated without spin–orbit coupling, which would split Tl 6p.", "The remaining notes are on the crystal's structure and ground state.", "In our tests on five chlorides and bromides, the gap in r²SCAN with a U was up to 1.5 eV too narrow. We have tested no fluoride, whose gap may be several eV too narrow.", "With spin–orbit coupling a gap in r²SCAN+U is usually too narrow, so it needn't be nearer the real one than the gap without.", "r²SCAN+U can choose the wrong magnetic order, or give one to a crystal that really has none.", "Where Cu is beyond divalent, the gap and the moments can be false: r²SCAN with a U gave both to LaCuO₃, whose films are paramagnetic metals (Wang et al., arXiv:2504.07369, 2025)."], "caution": "The crystal's structure or ground state is in some doubt; see the notes after the results.", "structure": {"cell": {"a": 5.468, "c": 10.247}, "sites": [["Tl", "2a", 0, 0, 0], ["Ag", "2b", 0, 0, 0.5], ["Cu", "4d", 0, 0.5, 0.25], ["F", "16k", 0.1617, 0.3054, 0.1231]], "relaxed_in": "r²SCAN+U (U = 3 eV on Cu)", "starting_structure": "a calculated one, made by putting other elements into a structure from the Materials Project or the Crystallography Open Database and relaxing it with the learned potential PET-OMat"}, "values": {"filled_shells": {"Tl 6s": {"electrons_per_atom": 0.6, "centre_eV": -7.17, "lower_mark_eV": -7.7, "upper_mark_eV": -4.3}, "Tl 6p": {"electrons_per_atom": 0.5, "centre_eV": -5.15, "lower_mark_eV": -6.6, "upper_mark_eV": -3.0}, "Ag 4d": {"electrons_per_atom": 9.9, "centre_eV": -0.3, "lower_mark_eV": -2.1, "upper_mark_eV": 0.0}, "Cu 3d": {"electrons_per_atom": 9.1, "centre_eV": -4.07, "lower_mark_eV": -6.3, "upper_mark_eV": -2.4}, "F 2p": {"electrons_per_atom": 5.7, "centre_eV": -4.16, "lower_mark_eV": -6.3, "upper_mark_eV": -2.6}}, "shares_within_0.3_eV_of_the_valence_band_top_percent": {"Ag 4d": 86, "F 2p": 12, "Cu 3d": 1, "the rest": 1}, "shares_within_0.3_eV_of_the_conduction_band_bottom_percent": {"Tl 6s": 40, "F 2p": 17, "Cu 3d": 3, "Ag 4d": 2, "Tl 6p": 1, "the rest": 37}, "shares_of_the_highest_filled_state_percent": {"Ag 4d": 85, "F 2p": 14, "Cu 3d": 1, "the rest": 1}, "shares_of_the_lowest_empty_state_percent": {"Tl 6s": 40, "F 2p": 13, "Ag 4d": 2, "the rest": 45}}, "ground_state": {"method": "r²SCAN+U", "program": "our DFT code", "energy_above_hull_meV_per_atom": 5, "magnetic_order": "antiferromagnetic", "kind_of_order_is_decided_in_this_method": false}, "notes_on_the_results": {"notes": ["The remaining notes are on the crystal's structure and ground state.", "The magnetic order is undecided, since the lowest states are too close to rank with confidence.", "The electrons with a U may settle in several states, and this is the lowest that a search found in this cell."]}, "run_times": {"this_property": ["Our DFT code, r²SCAN+U single point with density of states (24 atoms, 108 k-points, 600-point k-mesh for the density of states, spin-polarised): 2.7 min on 16 vCPUs (Intel Xeon)."]}}